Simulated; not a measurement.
{"formula": "K2ZnO2", "space_group": "Ibam", "property": "Bader charges", "method": {"name": "r²SCAN, with Bader's analysis of the density", "program": "our DFT code", "known_error": "In our tests on over 100 crystals, our DFT code's and VASP's mean charges of an element differed by 0.01 e in the median, and by about 0.3 e at most, in perchlorates, where our DFT code's match a calculation with all the electrons."}, "notes": ["A Bader charge is not an oxidation state: in a salt it's usually smaller, and in an alloy it also counts how the atoms share the space.", "Our own script averages the atoms' charges, and gives any maximum of the density on a bond between two like atoms of a non-metal or metalloid to those atoms.", "The remaining notes are on the crystal's structure and ground state.", "The gap in r²SCAN is typically 20 to 30% too narrow, by our tests."], "structure": {"cell": {"a": 5.952, "b": 10.438, "c": 5.373}, "sites": [["K", "8j", 0.1372, 0.3475, 0], ["Zn", "4a", 0, 0, 0.25], ["O", "8j", 0.1854, 0.0957, 0]], "relaxed_in": "r²SCAN", "starting_structure": "a calculated one from the Materials Project"}, "values": {"mean_charges_e": {"K": 0.81, "Zn": 1.16, "O": -1.38}, "mean_basin_volumes_Å3": {"K": 19.1, "Zn": 10.5, "O": 17.4}}, "ground_state": {"method": "r²SCAN", "program": "our DFT code", "energy_above_hull_meV_per_atom": 0, "magnetic_order": "none"}, "run_times": {"this_property": ["Our DFT code, r²SCAN single point with Bader charges (10 atoms, 240 k-points): 9 s on 4 vCPUs (AMD EPYC)."]}}